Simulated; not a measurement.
{"material": "amorphous Zr₅₂Hf₂₇Sr₂₁ oxynitride with 16% N", "family": "amorphous high-κ oxides", "design": {"base": "Zr", "second": "Sr", "second_percent": 21, "third": "Hf", "third_percent": 27, "fourth": null, "fourth_percent": 0, "nitrogen": 16}, "nominal_atomic_percent": {"Hf": 10.16, "N": 9.98, "O": 52.39, "Sr": 7.9, "Zr": 19.57}, "method": "One cell of this glass, which learned potentials quenched from the melt and DFT then relaxed. One cell's values scatter about the glass's. Springs kept the hot anions from pairing. So fast a quench leaves more disorder than a real glass has, and the composition may really crystallise or unmix. VASP then calculated the cells in r²SCAN+rVV10 at one k-point, without spin. A cell counts as relaxed if no force is over 0.15 eV/Å. A learned potential proposes how the ions follow a strain or a field, and directions in which it slides are pinned. That can leave one cell's modulus a fifth too high. The moduli are Voigt's averages, an upper bound. Neighbours are counted within 1.32 times the cation's usual distance to its three nearest anions, and their means are over the cations. The mean bond length averages each kind of bond's median. The formation energy is from the elements' crystals and molecules, whose runs had their own cutoff and k-meshes, with no correction. The electrons' responses are plain r²SCAN's. The spectrum is of independent electrons on a finer mesh, with the empty bands raised by HSE06's shift. Tauc's line is fitted where α is 30,000 to 200,000 per cm, and no gap is given where it ends well below the cells' lowest transitions. The index is at 633 nm, from ε∞ in a finite field, with that spectrum's dispersion.", "check_against_measurements": {"summary": "Against measurements on dense films and bulk glasses of oxides and oxynitrides, this method's mean error, and its root-mean-square error in a change, were: density 1% low and 5% (45 cases); Young's modulus 18% low and 21% (29 cases); index 1% high and 3% (34 cases); dielectric constant κ 3% low and 37% (76 cases); Tauc gap 13% low and 23% (31 cases, and 1 with no value). Over amorphous materials of all sorts, they were 1% high and 2% for 50 bond lengths, and 1% high and 13% for 53 coordination numbers. No formation energy or thermal conductivity was compared.", "properties": {"density": {"bar": "met", "least_change_taken_as_resolved": "12%"}, "Young's modulus": {"bar": "missed, with an error in a change of 21% (23% among films), against a bar of 11% and 64% for predicting no change", "least_change_taken_as_resolved": "26%"}, "refractive index": {"bar": "missed, with an error in a change of 4.1% among films, against a bar of 3.5% and 19% for predicting no change", "least_change_taken_as_resolved": "7%"}, "dielectric constant κ": {"bar": "missed, with an error in a change of 37% (45% among films), against a bar of 15% and 90% for predicting no change", "least_change_taken_as_resolved": "57%"}, "Tauc gap": {"bar": "missed, with an error in a change of 23%, against a bar of 9% and 39% for predicting no change", "least_change_taken_as_resolved": "26%"}, "mean bond length": {"bar": "missed, with an error in a change of 2.7% among films, against a bar of 2% and 22% for predicting no change", "least_change_taken_as_resolved": "4%"}, "mean coordination number": {"bar": "missed, with an error in a change of 13% (15% among films), against a bar of 10% and 69% for predicting no change", "least_change_taken_as_resolved": "17%"}}}, "known_limit": "In the comparison with measurements, five of nine films with much La or Zr had a calculated κ of 1.6 to 1.8 times the measured one, though two of LaLuO₃ had a third too little. So a rise in κ that comes from adding either may not be real.", "atoms_in_the_cell": {"Hf": 10, "N": 10, "O": 51, "Sr": 8, "Zr": 19}, "density_g_per_cm3": 6.194, "youngs_modulus_gpa": 111.322, "mean_coordination": 6.135, "mean_bond_length_angstrom": 2.244, "formation_energy_ev_per_atom": -3.236, "static_dielectric_constant": 18.34, "refractive_index": 2.154, "tauc_gap_ev": 4.062, "bulk_modulus_gpa": 90.499, "shear_modulus_gpa": 42.982, "electronic_dielectric_constant": 4.435, "hse06_gap_between_levels_at_gamma_ev": 3.834, "failures": [], "structure_from_the_learned_potential": {"cubic_cell_side_angstrom": 11.173, "positions_angstrom": {"Hf": [[6.676, 0.056, 1.764], [9.932, 10.575, 1.641], [8.6, 7.666, 1.115], [3.918, 3.869, 5.093], [1.955, 7.319, 9.654], [9.742, 1.862, 10.595], [0.617, 8.11, 1.296], [7.062, 3.298, 11.138], [8.915, 9.235, 9.615], [3.293, 9.916, 1.21]], "N": [[0.939, 7.87, 5.671], [10.356, 6.742, 2.174], [10.147, 9.024, 0.24], [4.195, 4.477, 3.221], [6.81, 1.925, 2.828], [6.525, 7.249, 5.186], [8.969, 3.351, 0.855], [4.976, 2.395, 9.153], [1.291, 5.9, 8.424], [9.121, 8.736, 4.893]], "O": [[1.757, 8.988, 8.315], [0.696, 4.004, 2.072], [10.198, 2.662, 4.626], [2.498, 8.091, 2.045], [5.839, 4.431, 1.013], [9.424, 6.194, 5.282], [4.082, 8.417, 6.653], [7.128, 7.38, 2.408], [4.688, 2.59, 6.497], [10.864, 4.364, 6.573], [2.06, 2.839, 5.381], [1.03, 10.877, 5.512], [3.197, 5.585, 5.976], [9.28, 7.956, 8.178], [1.332, 1.708, 3.028], [8.511, 0.709, 0.926], [9.034, 6.027, 11.09], [7.648, 1.668, 9.858], [5.796, 1.656, 0.53], [4.984, 5.283, 8.156], [3.569, 6.505, 10.363], [5.976, 10.379, 3.395], [9.549, 0.456, 3.424], [3.587, 11.087, 6.085], [2.551, 0.48, 0.551], [4.343, 10.687, 8.847], [0.244, 3.225, 10.788], [7.19, 4.347, 9.49], [11.085, 9.364, 2.944], [6.368, 7.745, 7.852], [9.772, 11.146, 9.366], [0.717, 5.503, 4.331], [9.536, 0.272, 6.49], [3.145, 3.258, 0.768], [7.976, 5.353, 7.145], [4.155, 1.913, 3.883], [8.387, 4.121, 3.799], [1.894, 9.045, 11.027], [5.713, 4.674, 5.711], [2.079, 1.698, 8.461], [6.23, 0.684, 7.564], [7.554, 8.275, 10.708], [5.205, 10.336, 0.572], [0.859, 6.421, 0.079], [9.734, 2.477, 8.654], [6.8, 9.881, 5.884], [11.079, 0.773, 0.571], [8.145, 9.645, 2.097], [7.28, 10.284, 8.963], [3.055, 10.512, 3.069], [7.791, 2.673, 6.673]], "Sr": [[0.24, 1.973, 6.976], [2.976, 4.081, 9.471], [6.156, 1.014, 5.104], [6.028, 6.49, 10.045], [1.171, 10.879, 9.748], [6.489, 5.415, 3.414], [2.995, 5.766, 1.557], [9.804, 5.143, 8.824]], "Zr": [[8.182, 7.365, 6.494], [5.091, 6.573, 6.524], [5.729, 9.672, 7.47], [2.609, 0.688, 4.338], [8.312, 0.959, 7.958], [3.855, 1.252, 7.749], [7.145, 8.824, 3.976], [1.452, 2.189, 1.039], [10.668, 7.334, 4.197], [2.207, 9.246, 6.44], [8.991, 4.182, 5.72], [5.767, 0.633, 9.897], [6.16, 3.7, 7.738], [1.233, 5.917, 6.416], [0.681, 3.533, 4.049], [4.733, 2.903, 2.1], [8.723, 2.384, 2.794], [10.49, 5.051, 0.901], [10.24, 10.463, 4.909]]}}, "structure_relaxed_by_dft": {"cubic_cell_side_angstrom": 11.153, "positions_angstrom": {"Hf": [[6.682, 0.083, 1.773], [9.905, 10.561, 1.63], [8.565, 7.652, 1.11], [3.9, 3.848, 5.083], [1.906, 7.314, 9.631], [9.718, 1.879, 10.557], [0.612, 8.097, 1.299], [7.014, 3.289, 11.084], [8.915, 9.24, 9.593], [3.307, 9.896, 1.231]], "N": [[0.983, 7.889, 5.59], [10.32, 6.748, 2.164], [10.142, 9.012, 0.226], [4.163, 4.481, 3.21], [6.822, 2.0, 2.835], [6.551, 7.195, 5.148], [8.925, 3.352, 0.819], [4.994, 2.391, 9.171], [1.203, 5.886, 8.404], [9.086, 8.676, 4.843]], "O": [[1.729, 8.979, 8.299], [0.551, 3.921, 2.137], [10.112, 2.571, 4.62], [2.501, 8.077, 2.05], [5.789, 4.435, 0.979], [9.66, 6.209, 5.574], [4.077, 8.401, 6.64], [7.038, 7.374, 2.355], [4.71, 2.596, 6.493], [10.966, 4.197, 6.41], [2.086, 2.762, 5.387], [1.027, 10.886, 5.53], [3.156, 5.549, 5.991], [9.279, 7.918, 8.19], [1.31, 1.686, 3.073], [8.497, 0.718, 0.919], [8.965, 6.001, 11.087], [7.648, 1.659, 9.844], [5.771, 1.648, 0.553], [4.972, 5.291, 8.126], [3.53, 6.5, 10.315], [5.971, 10.394, 3.394], [9.474, 0.425, 3.421], [3.624, 11.066, 6.092], [2.541, 0.482, 0.611], [4.338, 10.678, 8.853], [0.221, 3.264, 10.779], [7.183, 4.353, 9.453], [11.078, 9.37, 2.925], [6.359, 7.727, 7.813], [9.773, 0.002, 9.334], [0.764, 5.497, 4.269], [9.49, 0.211, 6.471], [3.086, 3.269, 0.789], [7.903, 5.318, 7.094], [4.179, 1.919, 3.873], [8.527, 4.252, 3.75], [1.91, 9.025, 11.013], [5.691, 4.666, 5.665], [2.093, 1.711, 8.471], [6.215, 0.676, 7.536], [7.55, 8.283, 10.673], [5.219, 10.323, 0.577], [0.842, 6.4, 0.084], [9.709, 2.505, 8.613], [6.811, 9.83, 5.863], [11.046, 0.792, 0.572], [8.125, 9.621, 2.076], [7.274, 10.274, 8.94], [3.073, 10.484, 3.092], [7.794, 2.664, 6.626]], "Sr": [[0.251, 1.87, 6.99], [2.935, 4.066, 9.47], [6.178, 1.02, 5.094], [6.014, 6.492, 10.032], [1.205, 10.874, 9.756], [6.485, 5.372, 3.365], [2.972, 5.767, 1.568], [9.737, 5.159, 8.81]], "Zr": [[8.171, 7.374, 6.492], [5.071, 6.564, 6.491], [5.707, 9.666, 7.439], [2.628, 0.698, 4.356], [8.296, 0.967, 7.927], [3.879, 1.275, 7.756], [7.117, 8.794, 3.942], [1.402, 2.194, 1.089], [10.667, 7.299, 4.193], [2.212, 9.254, 6.424], [9.01, 4.166, 5.696], [5.775, 0.605, 9.902], [6.172, 3.739, 7.677], [1.185, 5.912, 6.392], [0.637, 3.499, 4.141], [4.695, 2.905, 2.085], [8.743, 2.414, 2.786], [10.452, 5.021, 0.895], [10.231, 10.421, 4.88]]}}, "run_times": ["melt and quench on the learned potential PET-MAD-S 1.6 (with VASP's single points, to correct its pressure), 6 runs (98 to 101 atoms): 4,992 to 8,583 s each on 4 vCPUs (AMD EPYC).", "r²SCAN+rVV10 relaxation in VASP, 6 runs (98 to 101 atoms): 313 to 999 s each on 16 vCPUs (AMD EPYC, Intel Xeon).", "r²SCAN response to a field in VASP, 4 runs (98 to 101 atoms): 2,178 to 3,670 s each on 16 vCPUs (AMD EPYC).", "r²SCAN+rVV10 force constants in VASP, 4 runs (98 to 101 atoms): 553 to 1,281 s each on 16 vCPUs (AMD EPYC, Intel Xeon).", "r²SCAN+rVV10 elastic constants in VASP, 6 runs (98 to 101 atoms): 1,154 to 1,840 s each on 16 vCPUs (AMD EPYC).", "HSE06 levels in VASP, 4 runs (98 to 101 atoms): 305 to 431 s each on 16 vCPUs (AMD EPYC, Intel Xeon).", "r²SCAN optical spectrum in VASP, 4 runs (98 to 101 atoms): 641 to 1,340 s each on 16 vCPUs (AMD EPYC, Intel Xeon)."]}